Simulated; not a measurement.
{"formula": "Y3Si6N11", "space_group": "P4bm", "property": "orbital make-up of the electronic states", "method": {"name": "r²SCAN, with Löwdin's projections of the states", "program": "our DFT code", "known_error": "In our tests on 61 crystals, our DFT code and VASP agreed within 0.05 eV on a centre and 1 point on a share nine times in ten, but another choice of orbitals often changes a share by 10 to 60% of itself, and typically moves a centre by 0.1 eV, or by 0.3 for an early metal's d and 0.7 for a metal's p."}, "notes": ["Our DFT code projects the states on free atoms' orbitals, made orthogonal by Löwdin's method, and our own script averages over energy, so counts and shares are approximate.", "A shell's centre is the mean energy of the middle 80% of its filled states, over all its element's atoms, and its marks are the means around their 10% and 90% points. Its count includes its share of the bonds, so a formally empty shell has one too.", "What a shell has below the lowest energy that is counted, as in the 2s bands of N, O and F, is left out, so its count can be short.", "Energies are from the valence-band top, and states are counted down to −12 eV. A shell may have gaps between its marks, so its centre is a mean and needn't be a level. Weight in a distant band can pull a mark far out, and the centre too.", "The shares of the highest filled and the lowest empty state are means over any states that are degenerate with them. Those within 0.3 eV can differ, since a flatter band nearby can outweigh that state.", "The rest of the states lies in shells that aren't named, such as most elements' outer s, or in no orbital, as between the atoms. Most metals' empty p shells aren't projected on, so their neighbours' counts and shares take in part of that weight.", "The d shell of Y is wide enough to take in part of the neighbours' states, so its weight in the filled states can be too high.", "The remaining notes are on the crystal's structure and ground state.", "The gap in r²SCAN is typically 20 to 30% too narrow, by our tests."], "structure": {"cell": {"a": 9.9, "c": 4.85}, "sites": [["Y", "2a", 0, 0, 0], ["Y", "4c", 0.1826, 0.6826, 0.0128], ["Si", "4c", 0.3809, 0.8809, 0.07], ["Si", "8d", 0.0798, 0.2083, 0.5579], ["N", "2b", 0.5, 0, 0.1012], ["N", "4c", 0.3476, 0.8476, 0.7218], ["N", "8d", 0.0791, 0.2235, 0.2036], ["N", "8d", 0.0793, 0.8189, 0.6799]], "relaxed_in": "r²SCAN", "starting_structure": "a calculated one from the Materials Project"}, "values": {"filled_shells": {"Y 4d": {"electrons_per_atom": 1.3, "centre_eV": -2.68, "lower_mark_eV": -5.7, "upper_mark_eV": -1.0}, "Si 3p": {"electrons_per_atom": 1.1, "centre_eV": -4.94, "lower_mark_eV": -7.3, "upper_mark_eV": -2.6}, "N 2p": {"electrons_per_atom": 4.5, "centre_eV": -3.17, "lower_mark_eV": -6.9, "upper_mark_eV": -0.9}}, "shares_within_0.3_eV_of_the_valence_band_top_percent": {"N 2p": 90, "Y 4d": 6, "Si 3p": 1, "the rest": 3}, "shares_within_0.3_eV_of_the_conduction_band_bottom_percent": {"Y 4d": 66, "Si 3p": 10, "N 2p": 9, "the rest": 16}, "shares_of_the_highest_filled_state_percent": {"N 2p": 93, "Y 4d": 3, "Si 3p": 2, "the rest": 2}, "shares_of_the_lowest_empty_state_percent": {"Y 4d": 70, "Si 3p": 11, "N 2p": 10, "the rest": 9}}, "ground_state": {"method": "r²SCAN", "program": "our DFT code", "energy_above_hull_meV_per_atom": 0, "magnetic_order": "none"}, "run_times": {"this_property": ["Our DFT code, r²SCAN single point with density of states (40 atoms, 45 k-points, 432-point k-mesh for the density of states): 80 s on 16 vCPUs (AMD EPYC)."]}}